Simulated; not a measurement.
{"formula": "Sr2BiOsO6", "space_group": "C2/m", "property": "Bader charges", "method": {"name": "r²SCAN, with Bader's analysis of the density", "program": "our DFT code", "known_error": "In our tests on over 100 crystals, our DFT code's and VASP's mean charges of an element differed by 0.01 e in the median, and by about 0.3 e at most, in perchlorates, where our DFT code's match a calculation with all the electrons."}, "notes": ["A Bader charge is not an oxidation state: in a salt it's usually smaller, and in an alloy it also counts how the atoms share the space.", "Our own script averages the atoms' charges, and gives any maximum of the density on a bond between two like atoms of a non-metal or metalloid to those atoms.", "The values leave out spin–orbit coupling.", "The remaining notes are on the crystal's structure and ground state.", "With spin–orbit coupling a gap in r²SCAN is usually too narrow, so it needn't be nearer the real one than the gap without.", "The magnetic orders were compared without spin–orbit coupling, which is strong on Os, and can change which is lowest.", "r²SCAN can choose the wrong magnetic order, or give one to a crystal that really has none."], "caution": "The crystal's structure or ground state is in some doubt; see the notes after the results.", "values": {"mean_charges_e": {"Sr": 1.63, "Bi": 1.95, "Os": 2.32, "O": -1.25}, "mean_basin_volumes_Å3": {"Sr": 16.9, "Bi": 16.8, "Os": 10.8, "O": 13.8}}, "structure": {"cell": {"a": 10.041, "b": 5.844, "c": 5.959, "beta": 124.22}, "sites": [["Sr", "4i", 0.2446, 0, 0.7287], ["Bi", "2a", 0, 0, 0], ["Os", "2d", 0, 0.5, 0.5], ["O", "4i", 0.275, 0, 0.1768], ["O", "8j", 0.0569, 0.2646, 0.3312]], "relaxed_in": "r²SCAN", "starting_structure": "a calculated one, made by putting other elements into a structure from the Materials Project or the Crystallography Open Database and relaxing it with the learned potential PET-OMat"}, "ground_state": {"method": "r²SCAN", "program": "our DFT code", "energy_above_hull_meV_per_atom": 29, "magnetic_order": "antiferromagnetic"}, "notes_on_the_results": {"notes": ["The remaining notes are on the crystal's structure and ground state.", "Without a U, the gap in r²SCAN of a compound with moments on an open d shell can be several times too narrow."]}, "run_times": {"this_property": ["Our DFT code, r²SCAN single point with Bader charges (20 atoms, 150 k-points, spin-polarised): 48 s on 16 vCPUs (Intel Xeon)."]}}